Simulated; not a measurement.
{"formula": "Ca2Pd8As", "space_group": "Amm2", "property": "relaxed structure and formation energy", "method": {"name": "r²SCAN", "program": "dft", "known_error": "On alloys and other crystals with few anions or none in our tests, it missed measured formation enthalpies by 0.05 eV per atom and volumes by 1.5% on average. Its competing phases and elements may have used any of our builds. Put on one zero, their energies agreed within 0.13 meV per atom in nine of ten, but about one magnetic run in fifty ended in another state."}, "notes": ["A learned potential took the relaxation's first steps, and DFT finished it. No distortion of lower symmetry was looked for, except any that an order of spins or orbitals brings, so the crystal may be unstable against one.", "The hull is built from a list of measured and predicted phases of these elements, in the same method. Most of those were relaxed by a learned potential and then loosely by DFT, which in a few left the potential's cell as it was.", "In our tests the cohesive energies of 22 transition metals missed by 0.4 eV per atom on average, and a compound carries its elements' errors in proportion.", "The states at the Fermi level are averaged over about 0.1 eV.", "A label such as Pd1 counts that element's sites, in the structure's order.", "The formation energy is relative to fcc Ca, fcc Pd (ferromagnetic in r²SCAN, unlike the real metal; the moments lower that metal by about 10 meV per Pd atom) and black As (not its usual form).", "Our list of phases has no other structure of this formula, so none was compared."], "values": {"formation_energy_eV_per_atom": -0.546, "energy_above_hull_meV_per_atom": 40, "cohesive_energy_eV_per_atom": 4.17, "band_gap_eV": 0.0, "states_at_fermi_level_per_eV_per_atom": 0.5, "unenhanced_sommerfeld_coefficient_mJ_per_K2_per_mol_of_atoms": 1.17, "density_g_per_cm3": 8.27, "volume_Å3_per_atom": 18.36, "magnetic_order": "none", "dimensions_of_bonding": 3, "is_polar": true, "nearest_neighbours_Å": {"Pd–As": 2.31, "Pd–Pd": 2.65, "Ca–Pd": 2.99}, "neighbours": {"Ca": "15 Pd at 2.99 to 3.48 Å and 2 As at 3.40 Å", "Pd1": "2 As at 2.48 Å (122° apart), 6 Pd (2 at 2.83 and 4 at 2.95 Å) and 4 Ca (2 at 3.41 and 2 at 3.45 Å)", "Pd2": "1 As at 2.31 Å, 4 Pd (2 at 2.69 and 2 at 2.83 Å) and 4 Ca at 3.16 Å [1 more As at 3.02 Å]", "Pd3": "8 Pd (6 at 2.65 to 2.69 and 2 at 3.08 Å) and 3 Ca (1 at 2.99, 1 at 3.02 and 1 at 3.04 Å)", "Pd4": "1 As at 2.35 Å, 7 Pd at 2.69 to 2.95 Å and 4 Ca (2 at 3.40 and 2 at 3.48 Å)", "Pd5": "8 Pd at 2.65 to 2.73 Å and 4 Ca (2 at 3.37 and 2 at 3.38 Å) [distorted icosahedron]", "As": "5 Pd (1 at 2.31, 2 at 2.35 and 2 at 2.48 Å) and 4 Ca at 3.40 Å [distorted AsPd₅ square pyramid]"}, "lowest_mixture_of_other_formulas": [{"formula": "Ca2Pd6As", "space_group": "R-3m", "share_of_atoms": 0.818, "formation_energy_eV_per_atom": -0.716, "structure_is_by_analogy": true}, {"formula": "Pd", "share_of_atoms": 0.182}], "energy_above_that_mixture_meV_per_atom": 40}, "structure": {"cell": {"a": 4.332, "b": 17.491, "c": 5.331}, "sites": [["Ca", "4d", 0, 0.1232, 0], ["Pd", "2a", 0, 0, 0.4945], ["Pd", "2b", 0.5, 0, 0.1537], ["Pd", "4d", 0, 0.2058, 0.4982], ["Pd", "4e", 0.5, 0.1149, 0.49], ["Pd", "4e", 0.5, 0.2498, 0.7464], ["As", "2b", 0.5, 0, 0.7196]], "relaxed_in": "r²SCAN", "before_relaxation": {"source": "a calculated one, made by putting other elements into a structure from the Materials Project or the Crystallography Open Database and relaxing it with the learned potential PET-OMat", "space_group": "Amm2", "cell": {"a": 4.347, "b": 17.637, "c": 5.418}, "sites": [["Ca", "4d", 0, 0.1239, 0], ["Pd", "2a", 0, 0, 0.4931], ["Pd", "2b", 0.5, 0, 0.1516], ["Pd", "4d", 0, 0.2049, 0.497], ["Pd", "4e", 0.5, 0.1144, 0.4891], ["Pd", "4e", 0.5, 0.2499, 0.7455], ["As", "2b", 0.5, 0, 0.7215]]}}, "notes_on_the_results": {"notes": ["No lower state came from starting with parallel or opposed spins."]}, "run_times": {"relaxation_and_ground_state": ["The learned potential PET-MAD, first guess at the structure, which DFT may not use (11 atoms): 14 s on 4 vCPUs (AMD EPYC).", "r²SCAN single point, 7 runs (11 atoms): from 21 s (48 k-points, spin-polarised) to 45 s (448 k-points) on 4 vCPUs (AMD EPYC), summing to 3.8 min.", "r²SCAN single point, 4 runs (spin-polarised, light settings): from 11 s (11 atoms, 168 k-points) to 32 s (22 atoms, 84 k-points) on 16 vCPUs (AMD EPYC), summing to 75 s.", "r²SCAN relaxation (11 atoms, 224 k-points, 5 steps): 18 s on 16 vCPUs (AMD EPYC).", "r²SCAN single point with band energies (11 atoms, 240 k-points, bands at 202 k-points): 27 s on 16 vCPUs (AMD EPYC).", "Together these used 48 vCPU-minutes."]}}